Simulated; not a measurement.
{"formula": "RbKReF6", "space_group": "P-31c", "property": "refractive index and optical absorption", "method": {"name": "r²SCAN by independent particles, moved to HSE06's gap, without excitons, local fields, phonons or spin–orbit coupling", "program": "dft", "known_error": "We have no test on magnets, and in our tests on 54 other crystals with direct gaps over 1.2 eV, it missed the refractive index measured below the gap by 3% on average."}, "notes": ["In a magnet one shift for all transitions is crude, and those within an ion's own shell, which colour many such crystals, are missing. If p, d or f levels of Re form a band edge, spin–orbit coupling mixes them, which can brighten a weak or forbidden transition, though not one that parity forbids.", "Spin–orbit coupling, which is left out, may change the gap and this spectrum.", "The onsets share the error of HSE06's gap. In our one test on a magnet of a 4d or 5d metal HSE06's gap was about 2 eV wider than the measured one, and in 44 magnetic insulators of 3d metals it missed by 0.7 eV on average.", "The remaining notes are on the crystal's structure and ground state.", "With spin–orbit coupling a gap in r²SCAN is usually too narrow, so it needn't be nearer the real one than the gap without.", "The magnetic orders were compared without spin–orbit coupling, which is strong on Re, and can change which is lowest.", "r²SCAN can choose the wrong magnetic order, or give one to a crystal that really has none."], "caution": "The crystal's structure or ground state is in some doubt; see the notes after the results.", "structure": {"cell": {"a": 6.613, "c": 8.445}, "sites": [["Rb", "2c", "1/3", "2/3", 0.25], ["K", "2b", 0, 0, 0], ["Re", "2d", "2/3", "1/3", 0.25], ["F", "12i", 0.0922, 0.4137, 0.6211]], "relaxed_in": "r²SCAN", "starting_structure": "a calculated one from the Alexandria database"}, "values": {"refractive_index_at_long_wavelengths": 1.48, "electronic_permittivity": 2.19, "refractive_index_at_589_nm": 1.49, "refractive_index_at_589_nm_by_polarisation": {"across c": 1.49, "along c": 1.48}, "birefringence_at_long_wavelengths": 0.016, "birefringence_at_589_nm": 0.017, "abbe_number": 72, "onset_of_direct_absorption_at_1_per_μm_eV": 5.95, "onset_above_band_gap_eV": 1.83, "onset_of_direct_absorption_at_10_per_μm_eV": 7.73, "direct_absorption_at_589_nm_per_μm": 0, "efficiency_of_an_ideal_solar_cell_0.5_μm_thick_by_direct_absorption_percent": 0.0}, "ground_state": {"method": "r²SCAN", "program": "dft", "energy_above_hull_meV_per_atom": 45, "magnetic_order": "ferromagnetic", "kind_of_order_is_decided_in_this_method": false}, "notes_on_the_results": {"notes": ["Every transition is moved up by 1.29 eV, which makes the least direct gap 4.94 eV, as in HSE06. The band gap in HSE06 is 4.12 eV, and without a phonon or the flip of a spin nothing is absorbed between the two.", "The transition across r²SCAN's least direct gap, at Γ, is forbidden or nearly so: its Kane energy 2|p|²/m is under 0.01 eV. No transition at that point up to 3.0 eV higher has a mean Kane energy of 1 eV.", "Direct absorption that is under 1 per μm, but can still matter in a thick piece, begins at the least direct gap of 4.94 eV.", "The polarisations' onsets lie close together: their spread, from where one reaches 1 per μm to where all do, is 0.05 eV.", "Up to 12 eV, the mean ε₂, smoothed by 0.1 eV, has peaks of 0.39 at 7.8 eV, 3.2 at 8.4 eV, 2.2 at 10.6 eV and 4.0 at 11.4 eV.", "The remaining notes are on the crystal's structure and ground state.", "The magnetic order is undecided, since the lowest states are too close to rank with confidence.", "The gap depends on the order: in r²SCAN and on the same k-points, another state, with opposed spins and no net moment, has a gap that is 0.06 eV wider.", "Without a U, the gap in r²SCAN of a compound with moments on an open d shell can be several times too narrow."]}, "run_times": {"this_property": ["HSE06 single point (18 atoms, 24 k-points, spin-polarised): 26 s on 16 vCPUs (Intel Xeon).", "r²SCAN single point with independent-particle optics (18 atoms, 150 k-points, 75-point k-mesh for the optics, 152 bands, k·p interpolation between the k-points, spin-polarised): 29 s on 16 vCPUs (Intel Xeon).", "r²SCAN single point with independent-particle optics (18 atoms, 150 k-points, 1 k-point for the optics, 45 empty bands, spin-polarised): 29 s on 16 vCPUs (Intel Xeon).", "Together these used 22 vCPU-minutes."]}}